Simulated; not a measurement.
{"formula": "Ir2MnGa", "space_group": "P4/mmm", "property": "orbital make-up of the electronic states", "method": {"name": "r²SCAN, with Löwdin's projections of the states", "program": "our DFT code", "known_error": "In our tests on 61 crystals, our DFT code and VASP agreed within 0.05 eV on a centre and 1 point on a share nine times in ten, but another choice of orbitals often changes a share by 10 to 60% of itself, and typically moves a centre by 0.1 eV, or by 0.3 for an early metal's d and 0.7 for a metal's p."}, "notes": ["Our DFT code projects the states on free atoms' orbitals, made orthogonal by Löwdin's method, and our own script averages over energy, so counts and shares are approximate.", "A shell's centre is the mean energy of the middle 80% of its filled states, over all its element's atoms, and its marks are the means around their 10% and 90% points. Its count includes its share of the bonds, so a formally empty shell has one too.", "Energies are from the Fermi level, and states are counted down to −12 eV, or −17 for Ga 4s and Ga 4p. A shell may have gaps between its marks, so its centre is a mean and needn't be a level. Weight in a distant band can pull a mark far out, and the centre too.", "Densities of states are of both spins, and are converged to about 5%, except beside narrow peaks and in dips. Those at the Fermi level are averaged over about 0.1 eV, so beside a steep edge they take in its tail.", "The rest of the states lies in shells that aren't named, such as most elements' outer s, or in no orbital, as between the atoms. Most metals' empty p shells aren't projected on, so their neighbours' counts and shares take in part of that weight.", "These states are calculated without spin–orbit coupling, which would split Ir 5d.", "The remaining notes are on the crystal's structure and ground state.", "A non-collinear magnetic order, of which none was calculated, may be lower.", "r²SCAN can give a metal moments that are too large, or that the real one lacks, and can choose the wrong order."], "caution": "The crystal's structure or ground state is in some doubt; see the notes after the results.", "structure": {"cell": {"a": 3.023, "c": 6.09}, "sites": [["Ir", "2g", 0, 0, 0.2573], ["Mn", "1c", 0.5, 0.5, 0], ["Ga", "1d", 0.5, 0.5, 0.5]], "relaxed_in": "r²SCAN", "starting_structure": "a calculated one from the Open Quantum Materials Database"}, "values": {"filled_shells": {"Ir 5d": {"electrons_per_atom": 8.1, "centre_eV": -3.24, "lower_mark_eV": -5.7, "upper_mark_eV": -1.1}, "Mn 3d": {"electrons_per_atom": 5.5, "centre_eV": -3.0, "lower_mark_eV": -5.1, "upper_mark_eV": -1.0}, "Ga 4s": {"electrons_per_atom": 1.1, "centre_eV": -8.27, "lower_mark_eV": -10.9, "upper_mark_eV": -3.8}, "Ga 4p": {"electrons_per_atom": 2.3, "centre_eV": -5.02, "lower_mark_eV": -8.9, "upper_mark_eV": -1.6}}, "states_at_the_fermi_level_per_eV_per_atom": 0.43, "mean_states_per_eV_per_atom_in_ranges_from_the_fermi_level": {"−1.5 to 0 eV": 0.59, "−0.3 to 0 eV": 0.44, "0 to 0.3 eV": 0.35, "0 to 1.5 eV": 0.43}, "shares_at_the_fermi_level_percent": {"Ir 5d": 66, "Mn 3d": 20, "Ga 4p": 6, "the rest": 8}, "states_at_the_fermi_level_per_eV_per_atom_of_its_element": {"Ir 5d": 0.57, "Mn 3d": 0.34, "Ga 4s": 0.008, "Ga 4p": 0.099}}, "ground_state": {"method": "r²SCAN", "program": "our DFT code", "energy_above_hull_meV_per_atom": 32, "magnetic_order": "antiferromagnetic"}, "notes_on_the_results": {"notes": ["Within 1.5 eV of the Fermi level the density of states, per eV and atom and averaged over about 0.1 eV, is highest (1.25) at the lower end of that range. Within 1.5 eV of the Fermi level it is lowest (0.21) at +0.60 eV.", "The remaining notes are on the crystal's structure and ground state.", "The crystal lies 32 meV per atom above another structure of this formula, one from the Materials Project in space group Fm-3m.", "In its magnetic order, a distortion shifts atoms by up to 0.02 Å, which is averaged out in the structure that is given."]}, "run_times": {"this_property": ["Our DFT code, r²SCAN single point with density of states (16 atoms, 200 k-points, 1,500-point k-mesh for the density of states, spin-polarised): 76 s on 16 vCPUs (Intel Xeon)."]}}